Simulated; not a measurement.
{"formula": "CrV2O6", "space_group": "P4_2/mnm", "property": "optical response and colour of a metal", "method": {"name": "r²SCAN+U (U = 1 eV on Cr and 1 eV on V)", "program": "dft", "known_error": "In our tests on 21 metals, its reflectance near 633 nm missed the measured one by 4 percentage points in the median, but by 19 to 28 in copper, TiN and AuAl₂, and in an earlier test by 38 in VN."}, "notes": ["The spectrum is that of independent particles, without local fields or spin–orbit coupling. The free electrons' damping isn't calculated, but taken as 0.1 eV. The transitions between bands are smeared by 0.1 eV, and their lifetimes, which would smooth peaks and dips, are left out.", "A reflectance is a flat surface's at normal incidence, and the colour is that of its mirror reflection in daylight. They and ε are means over polarisations. The film is free-standing and has that mean ε, and the sunlight is AM1.5G. The sphere is far smaller than the wavelength, and a value for a range is a mean over photon energy. The dip is the lowest clear local minimum from 390 to 750 nm, and its place is only rough.", "These are the figures of the magnetic order that is given, and can change much with that order. The plasma energy and colour can be far off if the moments are false.", "The remaining notes are on the crystal's structure and ground state.", "r²SCAN+U can choose the wrong magnetic order, or give one to a crystal that really has none."], "caution": "Some of these results are doubtful; see the notes after them.", "structure": {"cell": {"a": 4.527, "c": 8.586}, "sites": [["Cr", "2a", 0, 0, 0], ["V", "4e", 0, 0, 0.3307], ["O", "4f", 0.308, 0.308, 0], ["O", "8j", 0.3015, 0.3015, 0.3263]], "relaxed_in": "r²SCAN+U (U = 1 eV on Cr and 1 eV on V)", "starting_structure": "a guess, made by putting other elements into another crystal's structure, and relaxing or resizing it with learned potentials"}, "values": {"unscreened_plasma_energy_of_free_electrons_eV": null, "polarisation_of_plasmon_and_onset": "none, as they are those of the mean ε", "lowest_plasmon_eV": null, "interband_onset_eV": null, "reflectance_percent": {"450 nm": 21, "550 nm": 21, "633 nm": 24, "650 nm": 23}, "permittivity_at_633_nm": {"ε1": 5.3, "ε2": 4.9}, "dip_in_reflectance": {"wavelength_nm": 520, "reflectance_percent": 20}, "interband_ε2": {"0.5 eV": 22, "0.75 eV": 14, "1 eV": 9.3, "1.25 eV": 11, "1.5 eV": 6.4, "2 eV": 5.1, "3 eV": 3.5, "5 eV": 5.8}, "colour_CIELAB": {"L*": 54, "a*": 5, "b*": 2, "C*": 5}, "sunlight_absorbed_by_an_opaque_piece_percent": 71, "daylight_through_a_10_nm_film_percent": 65, "width_of_hyperbolic_range_eV": 0.0, "absorption_of_a_small_sphere_in_water_um2_per_um3": {"400 to 700 nm": 9.9, "700 to 1350 nm": 9.2}, "mean_interband_ε2_from_800_to_2500_nm": 12}, "ground_state": {"method": "r²SCAN+U", "program": "dft", "energy_above_hull_meV_per_atom": 43, "magnetic_order": "ferromagnetic"}, "notes_on_the_results": {"notes": ["In this method it is a semimetal, whose few free carriers depend on how the Fermi level is smeared. Their plasma energy comes out about 0.5 eV (0.4 across c and 0.6 along c), which is too rough to count as a value, and the plasmon gets none either.", "Up to 8 eV, the mean ε₂ of the transitions between bands has local peaks of 23 at 0.5 eV, 7.8 at 3.8 eV and 7.5 at 7.3 eV. It is already over 1 at 0.3 eV, the lowest energy that is looked at, so no onset is given.", "At 633 nm, by axis, ε is 4.8 + 3.3i across c and 6.3 + 8.1i along c. Depending on the polarisation, it reflects 19% across c and 32% along c, a contrast of 13 points.", "Between 0.5 and 5 eV, a small sphere of it in water absorbs with its most prominent peak at 2.19 eV, where its cross-section for each volume is 13 μm² per μm³ and ε is 1.8 + 5.6i for the polarisation that absorbs most. By 5 eV that cross-section has risen further, to 43. The sphere's plasmon needs ε₁ near −3.5 and a small ε₂.", "From 0.63 eV to 1.01 eV, ε₁ is negative for one polarisation and positive for another, and that is the widest of several such stretches. But to count as hyperbolic it has to be larger in size than ε₂ in both, and no such range is 0.05 eV wide. Within that stretch it comes nearest at 0.88 eV, where ε is 13 + 10i across c and −6.8 + 9.5i along c.", "The remaining notes are on the crystal's structure and ground state.", "Another structure of this formula, one built by analogy with a form of CrTa₂O₆, in space group Pc, lies 13 meV per atom below the crystal.", "The crystal comes out as a metal with its U, which suits insulators: a U favours moments, and an order of charges or orbitals that would open a gap can be missed."]}, "run_times": {"this_property": ["r²SCAN+U single point with independent-particle optics (18 atoms, 512 k-points, 172 bands, k·p interpolation between the k-points, spin-polarised): 69 s on 16 vCPUs (AMD EPYC)."]}}